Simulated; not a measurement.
{"formula": "Yb4Ru7Sb6", "space_group": "Im-3m", "property": "Bader charges", "method": {"name": "r²SCAN, with Bader's analysis of the density", "program": "our DFT code", "known_error": "In our tests on over 100 crystals, our DFT code's and VASP's mean charges of an element differed by 0.01 e in the median, and by about 0.3 e at most, in perchlorates, where our DFT code's match a calculation with all the electrons."}, "notes": ["Sites are numbered by element in the order of the structure's list, and are given only where an element's atoms differ by 0.05 e or more.", "A Bader charge is not an oxidation state: in a salt it's usually smaller, and in an alloy it also counts how the atoms share the space.", "Our own script averages the atoms' charges, and gives any maximum of the density on a bond between two like atoms of a non-metal or metalloid to those atoms.", "Electrons between the atoms, as in an electride, count as an atom's unless the density has a maximum there.", "The values leave out spin–orbit coupling.", "The remaining notes are on the crystal's structure and ground state.", "r²SCAN binds trivalent Yb too weakly, by about 0.6 eV for each Yb atom beyond its usual error, and divalent YbCl₂ by 0.4, in our tests against measurement. It also puts Yb's filled 4f levels too high, which narrows the gap of a compound of divalent Yb or closes it.", "r²SCAN can give a metal moments that are too large, or that the real one lacks, and can choose the wrong order."], "caution": "The crystal's structure or ground state is in some doubt; see the notes after the results.", "values": {"mean_charges_e": {"Yb": 1.48, "Ru": -0.59, "Sb": -0.3}, "charges_of_unlike_sites_e": {"Ru1": -0.51, "Ru2": -0.6}, "mean_basin_volumes_Å3": {"Yb": 14.5, "Ru": 19.2, "Sb": 22.2}}, "structure": {"cell": {"a": 8.666}, "sites": [["Yb", "8c", 0.25, 0.25, 0.25], ["Ru", "2a", 0, 0, 0], ["Ru", "12d", 0.25, 0, 0.5], ["Sb", "12e", 0.3131, 0, 0]], "relaxed_in": "r²SCAN", "starting_structure": "a calculated one from the Open Quantum Materials Database"}, "ground_state": {"method": "r²SCAN", "program": "our DFT code", "energy_above_hull_meV_per_atom": 28, "magnetic_order": "ferromagnetic"}, "notes_on_the_results": {"notes": ["The remaining notes are on the crystal's structure and ground state.", "Spin–orbit coupling takes the ground state's density of states at the Fermi level from 0.88 to 1.29 per eV per atom. So large a change may come from a sharp peak, and is then unreliable."]}, "run_times": {"this_property": ["Our DFT code, r²SCAN single point with Bader charges (17 atoms, 256 k-points, spin-polarised): 50 s on 16 vCPUs (AMD EPYC)."]}}